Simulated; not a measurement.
{"formula": "Sr2FeRhO6", "space_group": "Fm-3m", "property": "band gap", "method": {"name": "HSE06, without phonons or spin–orbit coupling", "program": "dft", "known_error": "In our tests HSE06 and r²SCAN disagreed on which magnets are half-metals, as on Co₂MnSi and Co₂FeSi, and we have no test of one spin's gap against measurement."}, "notes": ["HSE06 exaggerates a metal's splitting of the spins, and can make a half-metal of one that really has no such gap, or no moments.", "The calculation keeps the crystal's symmetry, so it could miss a gap that needs orbitals or charges to order, or atoms to pair.", "Spin–orbit coupling, which is left out, can open a gap in a partly filled 4d or 5d shell.", "An atomic sphere holds only a third to three quarters of a 4d or 5d ion's spin.", "The remaining notes are on the crystal's structure and ground state.", "r²SCAN+U can choose the wrong magnetic order, or give one to a crystal that really has none."], "caution": "Some of these results are doubtful; see the notes after them.", "structure": {"cell": {"a": 7.844}, "sites": [["Sr", "8c", 0.25, 0.25, 0.25], ["Fe", "4a", 0, 0, 0], ["Rh", "4b", 0.5, 0.5, 0.5], ["O", "24e", 0.2521, 0, 0]], "relaxed_in": "r²SCAN+U (U = 2.5 eV on Fe)", "starting_structure": "a calculated one from the Alexandria database"}, "values": {"band_gap_eV": 0.0, "gap_of_one_spin_eV": 3.14, "sizes_of_the_largest_moments_within_atomic_spheres_μB": {"Fe": 3.96, "Rh": 1.1, "O": 0.23}}, "ground_state": {"method": "r²SCAN+U", "program": "dft", "energy_above_hull_meV_per_atom": 0, "band_gap_eV": 0.0, "magnetic_order": "ferromagnetic"}, "notes_on_the_results": {"notes": ["Those differ slightly, which adds to the error of any difference between the runs, and can by itself fail a check.", "It is a half-metal in HSE06: the majority spin has a gap of 3.14 eV, with the Fermi level about 0.5 eV above the gap's lower edge.", "HSE06's state is the lower of two that were found with the d or f orbitals filled differently, by 8 meV per atom.", "In r²SCAN+U it is a half-metal too.", "The remaining notes are on the crystal's structure and ground state.", "The Rh ions lie on a symmetry axis and, by a rough count from the net moment, may have their d level partly filled. Uniform strains that split it led to no clearly lower state, but no run started from a Jahn–Teller distortion that alternates from ion to ion. So r²SCAN+U could have missed a gap that needs such a distortion, or an order of the orbitals or charges.", "The crystal comes out as a metal with its U, which suits insulators: a U favours moments, and an order of charges or orbitals that would open a gap can be missed.", "The ground state leaves out spin–orbit coupling, which is strong on Rh, and can change or remove the moments, and with them the order and any gap."]}, "run_times": {"this_property": ["HSE06 single point with band energies, 2 runs (10 atoms, 5×5×5 k-mesh, bands at 7 k-points, spin-polarised): 29 to 55 s each on 16 vCPUs (AMD EPYC).", "PBEsol+U single point, 3 runs (10 atoms, 3×3×3 k-mesh, spin-polarised): 5 to 6 s each on 4 vCPUs (AMD EPYC), summing to 17 s.", "PBEsol+U search for the lowest filling of the orbitals (10 atoms, 3×3×3 k-mesh, spin-polarised, light settings): 50 s on 4 vCPUs (AMD EPYC).", "PBEsol+U single point (10 atoms, 3×3×3 k-mesh, spin-polarised): 6 s on 4 vCPUs (AMD EPYC).", "Together these used 27 vCPU-minutes."]}}